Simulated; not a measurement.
{"formula": "Mn2RhCu", "space_group": "Pmm2", "property": "orbital make-up of the electronic states", "method": {"name": "r²SCAN, with Löwdin's projections of the states", "program": "our DFT code", "known_error": "In our tests on 61 crystals, our DFT code and VASP agreed within 0.05 eV on a centre and 1 point on a share nine times in ten, but another choice of orbitals often changes a share by 10 to 60% of itself, and typically moves a centre by 0.1 eV, or by 0.3 for an early metal's d and 0.7 for a metal's p."}, "notes": ["Our DFT code projects the states on free atoms' orbitals, made orthogonal by Löwdin's method, and our own script averages over energy, so counts and shares are approximate.", "A shell's centre is the mean energy of the middle 80% of its filled states, over all its element's atoms, and its marks are the means around their 10% and 90% points. Its count includes its share of the bonds, so a formally empty shell has one too.", "Energies are from the Fermi level, and states are counted down to −12 eV. A shell may have gaps between its marks, so its centre is a mean and needn't be a level. Weight in a distant band can pull a mark far out, and the centre too.", "Densities of states are of both spins, and are converged to about 5%, except beside narrow peaks and in dips. Those at the Fermi level are averaged over about 0.1 eV, so beside a steep edge they take in its tail.", "The rest of the states lies in shells that aren't named, such as most elements' outer s, or in no orbital, as between the atoms. Most metals' empty p shells aren't projected on, so their neighbours' counts and shares take in part of that weight.", "The remaining notes are on the crystal's structure and ground state.", "r²SCAN can give a metal moments that are too large, or that the real one lacks, and can choose the wrong order.", "r²SCAN's large moments on Mn made several metals' volumes over 5% too large in our tests."], "caution": "The crystal's structure or ground state is in some doubt; see the notes after the results.", "structure": {"cell": {"a": 2.896, "b": 3.494, "c": 5.329}, "sites": [["Mn", "1a", 0, 0, 0], ["Mn", "1d", 0.5, 0.5, 0.2695], ["Rh", "1a", 0, 0, 0.5163], ["Cu", "1d", 0.5, 0.5, 0.7676]], "relaxed_in": "r²SCAN", "starting_structure": "a calculated one from the Alexandria database"}, "values": {"filled_shells": {"Mn 3d": {"electrons_per_atom": 5.6, "centre_eV": -3.07, "lower_mark_eV": -4.6, "upper_mark_eV": -1.1}, "Rh 4d": {"electrons_per_atom": 8.5, "centre_eV": -2.4, "lower_mark_eV": -4.6, "upper_mark_eV": -0.6}, "Cu 3d": {"electrons_per_atom": 9.7, "centre_eV": -2.94, "lower_mark_eV": -4.3, "upper_mark_eV": -1.5}}, "states_at_the_fermi_level_per_eV_per_atom": 0.4, "mean_states_per_eV_per_atom_in_ranges_from_the_fermi_level": {"−1.5 to 0 eV": 1.01, "−0.3 to 0 eV": 0.59, "0 to 0.3 eV": 0.29, "0 to 1.5 eV": 0.55}, "shares_at_the_fermi_level_percent": {"Mn 3d": 32, "Rh 4d": 30, "Cu 3d": 6, "the rest": 31}, "states_at_the_fermi_level_per_eV_per_atom_of_its_element": {"Mn 3d": 0.26, "Rh 4d": 0.48, "Cu 3d": 0.096}}, "ground_state": {"method": "r²SCAN", "program": "our DFT code", "energy_above_hull_meV_per_atom": 119, "magnetic_order": "ferrimagnetic"}, "notes_on_the_results": {"notes": ["Within 1.5 eV of the Fermi level the density of states, per eV and atom and averaged over about 0.1 eV, is highest (1.34) at −1.25 eV. Within 1.5 eV of the Fermi level it is lowest (0.27) at +0.25 eV.", "The remaining notes are on the crystal's structure and ground state.", "The crystal lies 119 meV per atom above another structure of this formula, one from our own calculations in space group I4/mmm.", "Its opposed Mn moments are equal, as in an antiferromagnet, and it counts as ferrimagnetic only because no symmetry relates their sites."]}, "run_times": {"this_property": ["Our DFT code, r²SCAN single point with density of states (4 atoms, 840 k-points, 5,681-point k-mesh for the density of states, spin-polarised): 31 s on 16 vCPUs (AMD EPYC)."]}}